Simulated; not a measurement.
{"formula": "Ba2La4CuPtO10", "space_group": "Cmmm", "property": "infrared spectrum", "method": {"name": "r²SCAN, from the harmonic vibrations at Γ and the Born charges, with those charges from Berry phases, and with the electronic permittivity in HSE06", "program": "dft", "known_error": "In our tests of r²SCAN on 200 measured infrared and Raman lines of 41 crystals, half of the frequencies were within 1.6% and nine in ten within 7%, soft ones worst, but no intensity was compared with a measurement; none of those tests was on a magnet."}, "notes": ["In our tests HSE06's electronic permittivity was 5% below the measured one in MnO, and 7 to 25% below PBEsol+U's in four oxides.", "By symmetry, the optical modes are 6Ag + 4B1g + 4B2g + 4B3g, seen in Raman spectra alone; 9B1u + 10B2u + 10B3u, seen in infrared spectra alone; and 4Au, seen in neither.", "Only a few kinds of bond are examined in naming a mode's motion, so it may also stretch others.", "The lines are at their harmonic, transverse frequencies. Stability away from Γ wasn't calculated. Intensities are areas, averaged over directions and for a mole of the formula as it's written. A relative one has the largest as 100, and is null where symmetry forbids the line. Brackets give the direction of the field that is absorbed. Only the main shares of the kinetic energy are given.", "The values leave out spin–orbit coupling.", "The remaining notes are on the crystal's structure and ground state.", "r²SCAN binds monovalent Cu in oxides too weakly against divalent Cu and the metal, by about 0.1 eV for each Cu atom in our test against measurement. So it makes Cu₂O unstable against CuO and Cu, though the real one is stable.", "r²SCAN can choose the wrong magnetic order, or give one to a crystal that really has none."], "caution": "Some of these results are doubtful; see the notes after them.", "values": {"infrared_active_lines": 29, "strongest_line_cm-1": 569, "its_intensity_km_per_mol": 1796, "total_intensity_km_per_mol": 14856, "highest_polar_longitudinal_frequency_cm-1": 683, "lines": [{"frequency_cm-1": 75, "symmetry": "B2u (∥ b)", "relative_intensity": 3, "raman_active": false, "kinetic_energy": "Ba 86%"}, {"frequency_cm-1": 78, "symmetry": "B1g", "relative_intensity": null, "raman_active": true, "kinetic_energy": "La 100%"}, {"frequency_cm-1": 80, "symmetry": "B3u (∥ a)", "relative_intensity": 4, "raman_active": false, "kinetic_energy": "Ba 88%"}, {"frequency_cm-1": 80, "symmetry": "B3u (∥ a)", "relative_intensity": 5, "raman_active": false, "kinetic_energy": "Ba 83%"}, {"frequency_cm-1": 83, "symmetry": "Au", "relative_intensity": null, "raman_active": false, "kinetic_energy": "Ba 98%"}, {"frequency_cm-1": 85, "symmetry": "B2u (∥ b)", "relative_intensity": 7, "raman_active": false, "kinetic_energy": "Ba 80%"}, {"frequency_cm-1": 86, "symmetry": "B1u (∥ c)", "relative_intensity": 27, "raman_active": false, "kinetic_energy": "Ba 67%"}, {"frequency_cm-1": 95, "symmetry": "B2u (∥ b)", "relative_intensity": 18, "raman_active": false, "kinetic_energy": "Pt 53%, La 36%"}, {"frequency_cm-1": 103, "symmetry": "Au", "relative_intensity": null, "raman_active": false, "kinetic_energy": "O 99%"}, {"frequency_cm-1": 107, "symmetry": "B1u (∥ c)", "relative_intensity": 0, "raman_active": false, "kinetic_energy": "La 96%"}, {"frequency_cm-1": 110, "symmetry": "B3g", "relative_intensity": null, "raman_active": true, "kinetic_energy": "La 94%"}, {"frequency_cm-1": 111, "symmetry": "B2g", "relative_intensity": null, "raman_active": true, "kinetic_energy": "La 62%, O 38%"}, {"frequency_cm-1": 128, "symmetry": "B3u (∥ a)", "relative_intensity": 46, "raman_active": false, "kinetic_energy": "La 48%, Pt 40%"}, {"frequency_cm-1": 130, "symmetry": "B3u (∥ a)", "relative_intensity": 24, "raman_active": false, "kinetic_energy": "Cu 52%, O 29%"}, {"frequency_cm-1": 145, "symmetry": "B1u (∥ c)", "relative_intensity": 0, "raman_active": false, "kinetic_energy": "Pt 50%, O 21%"}, {"frequency_cm-1": 147, "symmetry": "B2g", "relative_intensity": null, "raman_active": true, "kinetic_energy": "O 63%, La 37%"}, {"frequency_cm-1": 148, "symmetry": "Ag", "relative_intensity": null, "raman_active": true, "kinetic_energy": "La 100%"}, {"frequency_cm-1": 155, "symmetry": "B2u (∥ b)", "relative_intensity": 17, "raman_active": false, "kinetic_energy": "La 61%, Cu 25%"}, {"frequency_cm-1": 165, "symmetry": "B1g", "relative_intensity": null, "raman_active": true, "kinetic_energy": "La 76%, O 24%"}, {"frequency_cm-1": 175, "symmetry": "B3u (∥ a)", "relative_intensity": 5, "raman_active": false, "kinetic_energy": "La 79%"}, {"frequency_cm-1": 187, "symmetry": "B2u (∥ b)", "relative_intensity": 13, "raman_active": false, "kinetic_energy": "La 40%, Cu 29%, O 27%"}, {"frequency_cm-1": 192, "symmetry": "B3g", "relative_intensity": null, "raman_active": true, "kinetic_energy": "O 95%"}, {"frequency_cm-1": 205, "symmetry": "B1g", "relative_intensity": null, "raman_active": true, "kinetic_energy": "O 99%"}, {"frequency_cm-1": 206, "symmetry": "B1u (∥ c)", "relative_intensity": 8, "raman_active": false, "kinetic_energy": "O 49%, Cu 34%"}, {"frequency_cm-1": 213, "symmetry": "B3g", "relative_intensity": null, "raman_active": true, "kinetic_energy": "O 100%"}, {"frequency_cm-1": 215, "symmetry": "Au", "relative_intensity": null, "raman_active": false, "kinetic_energy": "O 100%"}, {"frequency_cm-1": 218, "symmetry": "B2u (∥ b)", "relative_intensity": 87, "raman_active": false, "kinetic_energy": "O 82%"}, {"frequency_cm-1": 231, "symmetry": "B3u (∥ a)", "relative_intensity": 87, "raman_active": false, "kinetic_energy": "O 61%, Cu 36%"}, {"frequency_cm-1": 231, "symmetry": "Ag", "relative_intensity": null, "raman_active": true, "kinetic_energy": "La 98%"}, {"frequency_cm-1": 232, "symmetry": "B2g", "relative_intensity": null, "raman_active": true, "kinetic_energy": "O 99%"}, {"frequency_cm-1": 249, "symmetry": "B1u (∥ c)", "relative_intensity": 60, "raman_active": false, "kinetic_energy": "O 69%, La 24%"}, {"frequency_cm-1": 283, "symmetry": "B1g", "relative_intensity": null, "raman_active": true, "kinetic_energy": "O 77%, La 23%"}, {"frequency_cm-1": 292, "symmetry": "B2u (∥ b)", "relative_intensity": 43, "raman_active": false, "kinetic_energy": "O 87%"}, {"frequency_cm-1": 299, "symmetry": "B3u (∥ a)", "relative_intensity": 30, "raman_active": false, "kinetic_energy": "O 96%"}, {"frequency_cm-1": 305, "symmetry": "B1u (∥ c)", "relative_intensity": 37, "raman_active": false, "kinetic_energy": "O 90%"}, {"frequency_cm-1": 320, "symmetry": "B1u (∥ c)", "relative_intensity": 29, "raman_active": false, "kinetic_energy": "O 68%, Cu 32%"}, {"frequency_cm-1": 322, "symmetry": "Au", "relative_intensity": null, "raman_active": false, "kinetic_energy": "O 99%"}, {"frequency_cm-1": 331, "symmetry": "B3u (∥ a)", "relative_intensity": 8, "raman_active": false, "kinetic_energy": "O 89%"}, {"frequency_cm-1": 331, "symmetry": "Ag", "relative_intensity": null, "raman_active": true, "kinetic_energy": "O 100%"}, {"frequency_cm-1": 336, "symmetry": "B2u (∥ b)", "relative_intensity": 12, "raman_active": false, "kinetic_energy": "O 79%, Cu 18%"}, {"frequency_cm-1": 376, "symmetry": "B3g", "relative_intensity": null, "raman_active": true, "kinetic_energy": "O 99%", "motion": "stretches Cu–O"}, {"frequency_cm-1": 391, "symmetry": "B2u (∥ b)", "relative_intensity": 1, "raman_active": false, "kinetic_energy": "O 97%"}, {"frequency_cm-1": 393, "symmetry": "B3u (∥ a)", "relative_intensity": 8, "raman_active": false, "kinetic_energy": "O 97%"}, {"frequency_cm-1": 403, "symmetry": "Ag", "relative_intensity": null, "raman_active": true, "kinetic_energy": "O 100%"}, {"frequency_cm-1": 490, "symmetry": "B1u (∥ c)", "relative_intensity": 43, "raman_active": false, "kinetic_energy": "O 89%", "motion": "stretches Cu–O"}, {"frequency_cm-1": 546, "symmetry": "B2u (∥ b)", "relative_intensity": 42, "raman_active": false, "kinetic_energy": "O 92%", "motion": "stretches Cu–O"}, {"frequency_cm-1": 569, "symmetry": "B1u (∥ c)", "relative_intensity": 100, "raman_active": false, "kinetic_energy": "O 91%", "motion": "stretches Pt–O"}, {"frequency_cm-1": 601, "symmetry": "Ag", "relative_intensity": null, "raman_active": true, "kinetic_energy": "O 99%", "motion": "stretches Cu–O"}, {"frequency_cm-1": 630, "symmetry": "B3u (∥ a)", "relative_intensity": 63, "raman_active": false, "kinetic_energy": "O 94%", "motion": "stretches Pt–O"}, {"frequency_cm-1": 647, "symmetry": "B2g", "relative_intensity": null, "raman_active": true, "kinetic_energy": "O 100%", "motion": "stretches Pt–O"}, {"frequency_cm-1": 698, "symmetry": "Ag", "relative_intensity": null, "raman_active": true, "kinetic_energy": "O 99%", "motion": "stretches Pt–O"}]}, "structure": {"cell": {"a": 9.699, "b": 9.761, "c": 5.899}, "sites": [["Ba", "4e", 0.25, 0.25, 0], ["La", "4h", 0.1725, 0, 0.5], ["La", "4j", 0, 0.3229, 0.5], ["Cu", "2a", 0, 0, 0], ["Pt", "2b", 0.5, 0, 0], ["O", "4f", 0.25, 0.25, 0.5], ["O", "8n", 0, 0.1374, 0.2391], ["O", "8o", 0.3561, 0, 0.2441]], "relaxed_in": "r²SCAN", "starting_structure": "a calculated one from the Materials Project"}, "ground_state": {"method": "r²SCAN", "program": "dft", "energy_above_hull_meV_per_atom": 1, "magnetic_order": "ferromagnetic", "kind_of_order_is_decided_in_this_method": false}, "notes_on_the_results": {"notes": ["The second strongest line, at 218 cm⁻¹, is 87% as strong as the strongest, so a small error could make them change places.", "The Born charges, as means over directions and each element's atoms, are 2.82 for Ba, 4.36 for La, 1.54 for Cu, 0.72 for Pt and −2.53 for O. A line's dipole needn't follow from the mean Born charges, since their principal values run from 0.24 to 2.53 for Cu, from −1.32 to 1.95 for Pt and from −3.71 to −1.72 for O.", "The remaining notes are on the crystal's structure and ground state.", "The magnetic order is undecided, since the lowest states are too close to rank with confidence.", "The gap depends on the order: in r²SCAN and on the same k-points, another state, with opposed spins and no net moment, has a gap that is 0.05 eV wider.", "Without a U, the gap in r²SCAN of a compound with moments on an open d shell can be several times too narrow."]}, "run_times": {"this_property": ["r²SCAN finite-difference Γ-point phonons with their ground state (18 atoms, 48 k-points, spin-polarised): 3.7 min on 16 vCPUs (AMD EPYC).", "r²SCAN single point with Berry-phase polarisation, 23 runs (18 atoms, 5×5×5 k-mesh, spin-polarised): 16 to 52 s each on 16 vCPUs (AMD EPYC), summing to 11 min.", "HSE06 single point (18 atoms, 3×3×3 k-mesh, spin-polarised): 29 s on 16 vCPUs (AMD EPYC).", "HSE06 DFPT permittivity and Born charges with their ground state (18 atoms, 3×3×3 k-mesh, further k-points of its own for the field's response, spin-polarised): 4.5 min on 32 vCPUs (AMD EPYC).", "Together these used 6.5 vCPU-hours."]}}